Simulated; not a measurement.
{"material": "amorphous Al₂SiO₅", "defect": "Cr in place of Si", "method": "These results are calculated by density functional theory, in the hybrid HSE06 unless a key names another functional. The film is modelled by 6 periodic cells, with no surface, which were chosen from 8 for a low energy, a wide gap and few dangling bonds. First the learned potential PET-MAD-S 1.6 quenched them from the melt at about 70 K/ps, with springs to keep hot anions from pairing. r²SCAN then aged each by keeping whichever of over 100 local disturbances lowered it, and r²SCAN+rVV10 relaxed it to zero stress. Plain r²SCAN then relaxed its atoms once more. Each site is a random Si atom of a cell. The film only relaxes about the defect, and isn't melted or annealed with it, so an impurity that was there during growth may be bonded otherwise. Our plane-wave PAW DFT code relaxed each charge at fixed volume and spin, first in r²SCAN (500 eV) from distorted starts and from the neighbouring charges' structures, and then in HSE06 (450 eV) from the best of those, at the k-point (¼, ¼, ¼), with Γ too for the band edges. Spin–orbit coupling and zero-point motion are left out. Charged cells have Kumagai and Oba's correction, and vertical levels that of Gake et al., both in our own code, with the film's dielectric constants from perturbation theory in r²SCAN, at Γ in one to three of its cells.", "known_error": "In our tests, mostly on vacancies, H and main-group guests in oxides and nitrides, a site's thermodynamic level in HSE06 moved by 0.05 eV in VASP at the same structures (root mean square), by 0.2 in a cell four times as large, and by 0.2 with 60% more starts, which moved a mean of six sites by 0.1. Most hardly moved, and a few by 1 eV or more. Those starts moved HSE06's vertical levels by 0.4 eV, and formation energies in both HSE06 and r²SCAN by 0.2, apart from two sites in Si₃N₄. Where we compared them, HSE06's gaps of such cells lay from about 1.5 eV under measured ones (SiO₂ and AlN) to about 1 over (Nb₂O₅), so whether a level near an edge is in a real film's gap isn't settled.", "check_against_measurements": "In HSE06, eleven vertical levels in amorphous oxides were 0.9 eV from measured absorption, photoemission and detrapping energies (root mean square), which misses our bar of 0.6, though an absorption also has the attraction that these leave out. The error in a change was 1.2 eV, against 2.1 for predicting none. HSE06's thermodynamic levels in two silicate glasses failed against redox potentials in melts: under 80% of pairs were in order, and changes were worse than predicting none. A melt compensates each charge and these cells don't, and the errors follow the defect's charge, by about 1 eV for each unit.", "warnings": ["Some of these results are doubtful; see the notes after them."], "definitions": "A level is the Fermi level at which two relaxed charges are equal in energy, whatever barrier lies between them. A vertical level keeps the atoms of its first charge, and has no attraction between electron and hole. Each method's edges are its own highest filled and lowest empty levels of the same cell with nothing added. They can be tail states, and they and the film's own traps can lie on the miscoordinated atoms that a fast quench leaves. U is the level at which a charge gains an electron less that at which it loses one. It is given only at sites where every carrier is on or beside the defect, and the spin on the Cr changes in both steps with no bond between anions made or broken, so its mean needn't be the difference of the mean levels. A carrier counts as spread if under about half of it lies in a sphere of 15 atoms' volume. So small a cell can't hold a shallow, hydrogen-like state. A state with no unpaired electron is spin-restricted. Each method has its own state of each charge, which is the lowest that it found, except that one with a spread carrier has to be 0.7 eV lower to count, and one with a carrier trapped elsewhere 0.5 eV. Charges that weren't tried can be lower, as the film itself can trap further carriers. A bond is any contact within 0.45 Å of the covalent radii's sum that no third atom bridges at over 80°. Formation energies have the Fermi level at the method's own valence edge, and exchange atoms with bcc Cr and Si. They leave out what the glass itself gained, where undoing the defect shows a gain. If the Cr held all the change, its formal valence would be the charge plus 4. An atom's spin or share is that in its Voronoi cell.", "charges_tried": ["+2", "+1", "0", "−1", "−2"], "site": "6 of 6", "place_angstrom": [3.58, 10.49, 6.85], "bonds_of_the_Si_that_was_there_in_r2scan": "O at 1.59, O at 1.60, O at 1.61, O at 1.67 Å", "the_host_cells_atoms_by_number_of_bonds_in_r2scan": {"Al": {"4": 16, "5": 12}, "O": {"2": 30, "3": 40}, "Si": {"4": 14}}, "structure_before_relaxing_made_from_the_r2scan_host": {"lattice_angstrom": [[10.756, -0.027, -0.294], [-0.025, 11.6, -0.233], [-0.302, -0.238, 11.063]], "positions_angstrom": {"Al1": [3.7, 5.44, 9.63], "Al2": [6.23, 11.25, 5.33], "Al3": [1.6, 9.46, 2.93], "Al4": [10.2, 5.68, 7.86], "Al5": [1.47, 8.46, 7.43], "Al6": [0.37, 2.88, 9.09], "Al7": [8.28, 5.24, 5.98], "Al8": [6.31, 8.05, 1.37], "Al9": [2.16, 4.86, 0.36], "Al10": [10.16, 1.67, 4.22], "Al11": [3.55, 9.55, 9.63], "Al12": [0.6, 6.33, 2.18], "Al13": [4.52, 2.44, 5.74], "Al14": [3.62, 1.54, 2.77], "Al15": [4.08, 5.71, 5.46], "Al16": [8.96, 6.62, -0.29], "Al17": [0.92, 7.25, 9.82], "Al18": [1.61, 6.89, 4.69], "Al19": [8.89, 1.44, 1.36], "Al20": [6.4, 11.24, 2.11], "Al21": [2.3, 0.08, 4.79], "Al22": [10.54, 3.34, 0.12], "Al23": [7.59, 9.15, 4.2], "Al24": [10.59, 11.25, 8.12], "Al25": [3.98, 10.25, 1.8], "Al26": [8.38, 6.52, 2.61], "Al27": [1.57, 1.5, 6.78], "Al28": [7.94, 3.71, 8.82], "O29": [10.15, 5.16, 5.93], "O30": [2.06, 5.95, 10.19], "O31": [6.15, 1.55, 5.4], "O32": [7.86, 4.78, 10.47], "O33": [4.34, 1.95, 10.14], "O34": [0.55, 1.34, 8.21], "O35": [8.7, 1.38, 5.02], "O36": [0.85, 1.13, 5.23], "O37": [7.33, 5.46, 1.78], "O38": [0.73, 4.38, 8.18], "O39": [0.91, 10.24, 4.43], "O40": [10.05, 0.82, 2.66], "O41": [5.68, 9.67, 1.6], "O42": [4.01, 2.84, 1.74], "O43": [4.5, 1.97, 7.45], "O44": [2.85, 10.75, 3.15], "O45": [10.93, 9.98, 6.81], "O46": [7.53, 3.79, 5.47], "O47": [6.48, 8.93, 5.52], "O48": [2.91, 9.05, 6.61], "O49": [7.57, 0.45, 1.4], "O50": [0.72, 5.58, 3.87], "O51": [8.55, 4.98, 7.77], "O52": [9.98, 6.33, 9.64], "O53": [4.97, 8.73, 10.13], "O54": [4.62, 10.82, 5.7], "O55": [7.49, 8.03, 2.77], "O56": [8.89, 5.62, 3.96], "O57": [4.78, 0.3, 2.25], "O58": [3.07, 10.34, 0.15], "O59": [0.81, 10.67, 1.45], "O60": [1.17, 3.09, 10.63], "O61": [0.91, 8.56, 0.13], "O62": [3.37, 6.75, 4.04], "O63": [2.13, 3.08, 6.52], "O64": [3.39, 4.72, 8.12], "O65": [10.51, 1.47, 0.44], "O66": [7.72, 6.84, 6.01], "O67": [2.46, 0.01, 6.62], "O68": [9.64, 6.78, 1.37], "O69": [3.65, 4.31, 11.01], "O70": [7.4, 7.72, -0.21], "O71": [4.5, 4.09, 5.25], "O72": [9.25, 9.3, 4.67], "O73": [5.19, 6.23, 9.57], "O74": [7.98, 2.1, 7.43], "O75": [9.51, 3.05, 9.51], "O76": [3.52, 1.48, 4.55], "O77": [1.89, 1.41, 2.39], "O78": [8.84, 3.21, 1.08], "O79": [2.42, 6.11, 1.73], "O80": [3.88, 10.71, 8.41], "O81": [5.09, 6.79, 6.32], "O82": [6.61, 7.99, 8.13], "O83": [2.16, 8.56, 9.12], "O84": [0.73, 8.02, 5.75], "O85": [0.52, 7.11, 8.06], "O86": [2.28, 5.75, 6.07], "O87": [10.27, 3.33, 3.86], "O88": [9.01, 0.02, 8.82], "O89": [6.41, 0.77, 9.01], "O90": [6.9, 10.75, 3.74], "O91": [5.02, 6.96, 1.79], "O92": [0.49, 4.81, 1.18], "O93": [7.39, 11.21, 6.59], "O94": [6.25, 3.36, 8.94], "O95": [0.96, 7.85, 3.17], "O96": [6.31, 3.35, 0.64], "O97": [0.62, 10.74, 9.84], "O98": [3.12, 8.65, 2.15], "Si99": [-0.05, 9.46, 5.51], "Si100": [6.43, 7.64, 6.51], "Si101": [3.56, 7.09, 2.4], "Si102": [1.43, 10.06, -0.04], "Si103": [7.59, 4.28, 0.76], "Si104": [5.33, 2.02, 8.82], "Si105": [2.13, 4.52, 7.2], "Si106": [0.58, 0.71, 1.92], "Si107": [10.25, 4.82, 4.34], "Si108": [7.6, 2.24, 5.79], "Si109": [7.7, 0.53, 8.07], "Si110": [5.96, 7.61, 9.55], "Si111": [4.73, 3.16, 0.37], "Cr112": [3.58, 10.49, 6.85]}}, "gap_in_hse06_ev": 5.57, "gap_in_r2scan_ev": 4.43, "levels": [{"charges": "+2/+1", "above_valence_edge_in_hse06_ev": 0.31, "below_conduction_edge_in_hse06_ev": 5.26, "above_valence_edge_in_r2scan_ev": 0.01}, {"charges": "+1/0", "above_valence_edge_in_hse06_ev": 1.53, "below_conduction_edge_in_hse06_ev": 4.04, "above_valence_edge_in_r2scan_ev": 1.04}, {"charges": "0/−1", "above_valence_edge_in_hse06_ev": 2.66, "below_conduction_edge_in_hse06_ev": 2.9, "above_valence_edge_in_r2scan_ev": 2.21}, {"charges": "−1/−2", "above_valence_edge_in_hse06_ev": 5.34, "below_conduction_edge_in_hse06_ev": 0.23, "above_valence_edge_in_r2scan_ev": 4.69}], "vertical_levels": [{"from_charge": "+2", "to_charge": "+1", "above_valence_edge_in_hse06_ev": 1.63, "below_conduction_edge_in_hse06_ev": 3.94}, {"from_charge": "+1", "to_charge": "+2", "above_valence_edge_in_hse06_ev": -0.97, "below_conduction_edge_in_hse06_ev": 6.54, "notes_on_hse06": ["Here it lies within the valence band."]}, {"from_charge": "+1", "to_charge": "0", "above_valence_edge_in_hse06_ev": 3.18, "below_conduction_edge_in_hse06_ev": 2.39}, {"from_charge": "0", "to_charge": "+1", "above_valence_edge_in_hse06_ev": -0.69, "below_conduction_edge_in_hse06_ev": 6.26, "notes_on_hse06": ["Here it lies within the valence band."]}, {"from_charge": "0", "to_charge": "−1", "above_valence_edge_in_hse06_ev": 4.0, "below_conduction_edge_in_hse06_ev": 1.57}, {"from_charge": "−1", "to_charge": "0", "above_valence_edge_in_hse06_ev": 1.32, "below_conduction_edge_in_hse06_ev": 4.24}, {"from_charge": "−2", "to_charge": "−1", "above_valence_edge_in_hse06_ev": 3.03, "below_conduction_edge_in_hse06_ev": 2.53}], "u_by_charge_in_hse06_ev": {"+1": 1.22, "0": 1.13, "−1": 2.68}, "states_in_hse06": [{"charge": "+2", "unpaired_electrons": 0, "lowest_of_the_charges_tried_at_fermi_levels": "below 0.31 eV", "formation_energy_in_r2scan_ev": 2.33, "correction_included_in_hse06_ev": 1.17, "bonds_of_the_added_Cr": "O at 1.58, O at 1.60, O at 1.62, O at 1.68 Å", "other_minima": [{"uncorrected_energy_over_this_in_hse06_ev": 0.5, "unpaired_electrons": 2, "carriers": "some trapped elsewhere in the film"}], "unpaired_electrons_tried_in_either_method": [0, 2], "starts": {"HSE06": 2, "r²SCAN": 13}, "largest_force_ev_per_angstrom": 0.044, "relaxed_positions_of_atoms_that_moved_over_0.15_angstrom": {"Al2": [6.49, 11.33, 5.28], "Al21": [2.15, 0.24, 4.52], "O42": [3.87, 2.74, 1.63], "O44": [2.95, 10.6, 3.28], "O48": [3.05, 9.18, 6.67], "O53": [5.1, 8.94, 9.97], "O54": [4.88, 10.86, 5.97], "O66": [7.64, 6.86, 5.88], "O67": [2.48, 0.07, 6.47], "O73": [5.08, 6.38, 9.64], "O77": [1.88, 1.18, 2.74], "O80": [3.78, 10.85, 8.49], "O84": [0.93, 8.15, 5.74], "O93": [7.56, 11.21, 6.59], "Cr112": [3.62, 10.65, 6.89]}}, {"charge": "+1", "unpaired_electrons": 1, "carriers": "on or beside the defect", "lowest_of_the_charges_tried_at_fermi_levels": "above 0.31 eV and below 1.53 eV", "formation_energy_in_r2scan_ev": 2.34, "correction_included_in_hse06_ev": 0.33, "bonds_of_the_added_Cr": "O at 1.62, O at 1.66, O at 1.67, O at 1.75 Å", "atoms_with_most_spin": [{"atom": "Cr112", "spin": 0.94}], "unpaired_electrons_tried_in_either_method": [1], "starts": {"HSE06": 1, "r²SCAN": 10}, "largest_force_ev_per_angstrom": 0.04, "relaxed_positions_of_atoms_that_moved_over_0.15_angstrom": {"Al2": [6.38, 11.37, 5.25], "Al21": [2.17, 0.18, 4.62], "O42": [3.9, 2.76, 1.66], "O44": [2.9, 10.64, 3.24], "O48": [3.01, 9.06, 6.72], "O77": [1.86, 1.24, 2.67], "O84": [0.86, 8.1, 5.73]}}, {"charge": "0", "unpaired_electrons": 2, "carriers": "on or beside the defect", "lowest_of_the_charges_tried_at_fermi_levels": "above 1.53 eV and below 2.66 eV", "formation_energy_in_r2scan_ev": 3.39, "bonds_of_the_added_Cr": "O at 1.68, O at 1.82, O at 1.95, O at 2.06, O at 2.08, O at 2.25 Å", "atoms_with_most_spin": [{"atom": "Cr112", "spin": 2.02}], "other_minima": [{"uncorrected_energy_over_this_in_hse06_ev": 0.07, "unpaired_electrons": 2}], "unpaired_electrons_tried_in_either_method": [0, 2], "starts": {"HSE06": 2, "r²SCAN": 12}, "largest_force_ev_per_angstrom": 0.025, "relaxed_positions_of_atoms_that_moved_over_0.15_angstrom": {"Al2": [5.96, 10.42, 5.25], "Al3": [1.62, 9.56, 2.75], "Al5": [1.6, 8.66, 7.58], "Al7": [8.29, 5.07, 6.01], "Al8": [6.4, 7.89, 1.47], "Al11": [3.52, 9.67, 9.38], "Al13": [4.45, 2.41, 5.47], "Al14": [3.62, 1.32, 2.57], "Al19": [8.86, 1.53, 1.91], "Al20": [6.5, 11.11, 2.11], "Al21": [2.86, -0.24, 4.81], "Al23": [7.9, 9.05, 4.2], "Al24": [10.43, 11.22, 8.1], "Al25": [4.06, 10.19, 1.6], "Al26": [8.44, 6.38, 2.66], "Al27": [1.32, 1.39, 6.82], "Al28": [7.97, 3.97, 8.96], "O29": [10.12, 5.39, 5.9], "O31": [5.91, 1.75, 4.71], "O33": [4.47, 2.21, 9.85], "O34": [0.49, 1.3, 8.41], "O35": [8.43, 1.81, 3.84], "O36": [0.02, 0.82, 5.88], "O39": [1.2, 10.35, 4.41], "O40": [10.38, 0.8, 2.79], "O41": [5.78, 9.53, 1.56], "O42": [4.22, 2.64, 1.61], "O43": [4.7, 1.73, 7.21], "O44": [2.9, 10.85, 2.86], "O45": [11.13, 10.02, 6.85], "O46": [7.72, 3.52, 5.68], "O47": [6.68, 8.8, 5.53], "O48": [3.26, 9.42, 7.54], "O49": [7.77, 0.31, 1.53], "O53": [4.99, 8.88, 9.84], "O54": [4.28, 10.56, 5.21], "O55": [7.62, 7.92, 2.86], "O56": [8.89, 5.24, 3.85], "O57": [4.93, 0.17, 2.14], "O61": [0.88, 8.48, 0.27], "O63": [2.08, 2.92, 6.58], "O65": [10.34, 1.53, 0.56], "O66": [7.49, 6.54, 5.8], "O67": [2.54, 0.17, 6.59], "O72": [9.53, 9.27, 4.72], "O73": [5.05, 6.29, 9.65], "O74": [7.84, 1.03, 6.32], "O76": [3.36, 1.45, 4.38], "O77": [1.99, 1.45, 1.91], "O78": [8.81, 3.3, 1.26], "O80": [4.01, 11.33, 8.83], "O81": [4.92, 6.9, 6.29], "O82": [6.69, 7.73, 8.09], "O83": [1.89, 8.77, 9.4], "O84": [1.2, 8.25, 5.8], "O87": [10.72, 3.28, 4.27], "O88": [8.74, -0.48, 8.19], "O89": [6.72, 1.11, 8.84], "O90": [6.98, 10.54, 3.8], "O93": [6.1, 10.91, 6.93], "O94": [6.37, 3.55, 8.51], "O96": [6.35, 3.46, 0.43], "O97": [0.32, 10.7, 9.89], "Si99": [0.25, 9.62, 5.53], "Si100": [6.39, 7.45, 6.49], "Si102": [1.45, 9.95, -0.2], "Si104": [5.5, 2.18, 8.59], "Si108": [7.41, 2.07, 5.12], "Si109": [7.41, 0.23, 7.68], "Cr112": [4.04, 11.18, 7.16]}}, {"charge": "−1", "unpaired_electrons": 3, "carriers": "on or beside the defect", "lowest_of_the_charges_tried_at_fermi_levels": "above 2.66 eV and below 5.34 eV", "formation_energy_in_r2scan_ev": 5.6, "correction_included_in_hse06_ev": 0.2, "bonds_of_the_added_Cr": "O at 1.77, O at 1.88, O at 1.99, O at 2.09, O at 2.36, O at 2.48 Å", "atoms_with_most_spin": [{"atom": "Cr112", "spin": 2.81}], "other_minima": [{"uncorrected_energy_over_this_in_hse06_ev": 0.07, "unpaired_electrons": 3}], "unpaired_electrons_tried_in_either_method": [1, 3], "starts": {"HSE06": 2, "r²SCAN": 22}, "largest_force_ev_per_angstrom": 0.039, "relaxed_positions_of_atoms_that_moved_over_0.15_angstrom": {"Al2": [5.97, 10.54, 5.21], "Al3": [1.61, 9.58, 2.78], "Al5": [1.6, 8.64, 7.6], "Al8": [6.39, 7.93, 1.46], "Al11": [3.51, 9.67, 9.41], "Al13": [4.46, 2.37, 5.52], "Al14": [3.58, 1.32, 2.59], "Al19": [8.85, 1.57, 1.93], "Al21": [2.87, -0.23, 4.83], "Al23": [7.87, 9.07, 4.22], "Al25": [4.05, 10.21, 1.63], "Al27": [1.32, 1.4, 6.81], "Al28": [7.98, 3.95, 8.96], "O29": [10.15, 5.37, 5.91], "O31": [5.95, 1.65, 4.84], "O33": [4.48, 2.22, 9.89], "O34": [0.58, 1.32, 8.43], "O35": [8.4, 1.87, 3.88], "O36": [-0.03, 0.86, 5.92], "O39": [1.17, 10.34, 4.42], "O40": [10.33, 0.8, 2.81], "O41": [5.78, 9.56, 1.56], "O42": [4.19, 2.65, 1.63], "O43": [4.69, 1.76, 7.25], "O44": [2.87, 10.88, 2.87], "O45": [11.13, 10.01, 6.87], "O47": [6.59, 8.84, 5.47], "O48": [3.25, 9.3, 7.56], "O49": [7.74, 0.38, 1.53], "O53": [4.89, 8.75, 9.95], "O54": [4.29, 10.57, 5.18], "O55": [7.62, 7.96, 2.85], "O56": [8.94, 5.35, 3.85], "O57": [4.92, 0.19, 2.17], "O61": [0.86, 8.45, 0.31], "O63": [2.05, 2.95, 6.54], "O65": [10.33, 1.55, 0.59], "O66": [7.67, 6.73, 5.89], "O67": [2.47, 0.16, 6.54], "O72": [9.5, 9.28, 4.76], "O74": [8.01, 1.47, 6.5], "O76": [3.38, 1.47, 4.38], "O77": [1.95, 1.45, 1.95], "O78": [8.82, 3.33, 1.28], "O80": [3.97, 11.27, 8.94], "O82": [6.63, 7.83, 8.1], "O83": [1.82, 8.79, 9.44], "O84": [1.17, 8.23, 5.81], "O87": [10.68, 3.29, 4.23], "O88": [8.86, -0.31, 8.2], "O89": [6.74, 1.11, 8.88], "O90": [7.02, 10.58, 3.77], "O93": [6.42, 11.04, 6.78], "O94": [6.37, 3.53, 8.53], "O96": [6.34, 3.47, 0.5], "O97": [0.31, 10.73, 9.96], "Si99": [0.23, 9.61, 5.55], "Si102": [1.43, 9.93, -0.17], "Si104": [5.51, 2.16, 8.62], "Si108": [7.4, 2.21, 5.17], "Si109": [7.55, 0.4, 7.67], "Cr112": [3.98, 11.11, 7.18]}}, {"charge": "−2", "unpaired_electrons": 4, "carriers": "on or beside the defect", "lowest_of_the_charges_tried_at_fermi_levels": "above 5.34 eV", "formation_energy_in_r2scan_ev": 10.29, "correction_included_in_hse06_ev": 0.85, "bonds_of_the_added_Cr": "O at 1.86, O at 2.01, O at 2.12, O at 2.22 Å", "atoms_with_most_spin": [{"atom": "Cr112", "spin": 3.69}], "other_minima": [{"uncorrected_energy_over_this_in_hse06_ev": 0.78, "unpaired_electrons": 2}], "unpaired_electrons_tried_in_either_method": [0, 2, 4], "starts": {"HSE06": 2, "r²SCAN": 21}, "largest_force_ev_per_angstrom": 0.03, "relaxed_positions_of_atoms_that_moved_over_0.15_angstrom": {"Al2": [5.87, 11.4, 4.93], "Al3": [1.56, 9.59, 2.86], "Al5": [1.33, 8.38, 7.32], "Al6": [0.39, 2.82, 9.23], "Al10": [10.09, 1.78, 4.38], "Al12": [0.67, 6.41, 2.3], "Al13": [4.17, 2.5, 5.66], "Al14": [3.52, 1.39, 2.59], "Al18": [1.72, 7.26, 4.87], "Al19": [8.79, 1.64, 2.0], "Al20": [6.42, 11.21, 1.95], "Al21": [2.85, -0.18, 4.8], "Al22": [10.51, 3.36, 0.29], "Al27": [1.45, 1.36, 6.82], "Al28": [8.02, 3.88, 9.09], "O31": [5.91, 1.61, 4.93], "O32": [7.94, 4.86, 10.62], "O33": [4.53, 2.04, 10.01], "O34": [0.73, 1.29, 8.47], "O35": [8.35, 1.93, 3.94], "O36": [-0.01, 1.05, 5.99], "O37": [7.31, 5.65, 1.85], "O38": [0.76, 4.22, 8.16], "O40": [10.27, 0.84, 2.88], "O41": [5.72, 9.63, 1.46], "O42": [4.16, 2.7, 1.67], "O43": [4.72, 2.03, 7.27], "O44": [2.72, 10.95, 2.82], "O46": [7.33, 3.92, 5.35], "O47": [6.44, 8.71, 5.44], "O48": [2.63, 8.34, 6.13], "O50": [0.84, 5.79, 4.02], "O53": [4.81, 8.5, 10.14], "O54": [4.36, 10.6, 4.83], "O56": [9.03, 5.55, 3.9], "O57": [4.8, 0.22, 2.11], "O58": [2.96, 10.26, 0.1], "O59": [0.66, 10.69, 1.4], "O63": [2.25, 2.9, 6.5], "O64": [3.39, 4.5, 8.23], "O65": [10.28, 1.57, 0.64], "O66": [7.81, 6.76, 6.13], "O67": [2.54, 0.12, 6.47], "O71": [4.37, 4.1, 5.12], "O72": [9.2, 9.72, 4.69], "O73": [5.24, 6.06, 9.59], "O74": [7.99, 1.77, 6.6], "O76": [3.35, 1.51, 4.35], "O77": [1.89, 1.5, 1.95], "O78": [8.82, 3.38, 1.37], "O81": [5.14, 6.6, 6.37], "O83": [2.06, 8.51, 9.0], "O84": [0.27, 8.01, 5.68], "O86": [2.29, 5.61, 6.18], "O87": [10.64, 3.37, 4.07], "O88": [8.95, -0.14, 8.16], "O89": [6.62, 0.89, 8.76], "O93": [6.77, 11.09, 6.35], "O94": [6.43, 3.4, 8.8], "O96": [6.35, 3.52, 0.61], "O97": [0.37, 10.69, 9.84], "Si103": [7.61, 4.4, 0.92], "Si104": [5.5, 2.08, 8.66], "Si105": [2.18, 4.35, 7.22], "Si107": [10.42, 4.9, 4.41], "Si108": [7.34, 2.34, 5.21], "Si109": [7.6, 0.45, 7.55], "Cr112": [3.84, 10.0, 6.68]}}], "notes_on_the_results": {"warnings": ["HSE06 often shares a hole between two O in silica, as at five of our six sites of Al there, where spin resonance finds it on one."]}}